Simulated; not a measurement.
{"material": "amorphous Hf₅₇La₄₃ oxynitride with 28% N", "nominal_atomic_percent": {"Hf": 22.22, "La": 16.76, "N": 17.09, "O": 43.94}, "how_its_cells_were_made": "The learned potential PET-MAD-S 1.6 cooled 6 melts of about 100 atoms (starting temperature 4300 to 4500 K) at 95 to 99 K/ps, with its pressure corrected to DFT's, to 45% of their starting temperature, and then to 300 K in a few ps. VASP, in r²SCAN+rVV10 without spin, then relaxed each glass's atoms and volume at 0 K. Springs kept the hot anions from pairing. So fast a quench leaves more disorder than a real glass has, and the composition may really crystallise or unmix.", "cell": "Number 1 of 6. One cell's values scatter about the glass's.", "atoms_in_the_cell": {"Hf": 22, "La": 17, "N": 17, "O": 44}, "structure": {"method": "A learned potential's quench, last relaxed in r²SCAN+rVV10 by our DFT code.", "cubic_cell_side_angstrom": 11.577, "positions_angstrom": {"Hf": [[2.6, 10.48, 0.38], [0.75, 3.47, 6.36], [3.41, 9.9, 8.98], [4.45, 7.14, 11.09], [8.43, 9.87, 2.83], [1.4, 8.16, 7.11], [10.33, 3.34, 10.82], [8.64, 0.52, 9.9], [1.98, 2.42, 2.56], [0.99, 5.41, 9.42], [2.65, 9.4, 3.58], [11.41, 6.38, 4.91], [11.1, 9.6, 4.86], [3.45, 5.92, 4.69], [9.33, 3.63, 7.61], [2.13, 11.36, 6.15], [7.09, 6.71, 8.46], [0.04, 8.69, 1.86], [10.29, 6.64, 7.78], [3.7, 2.87, 7.08], [10.76, 3.4, 3.27], [4.82, 8.94, 6.3]], "La": [[0.15, 0.56, 8.48], [6.0, 0.47, 7.78], [5.27, 0.57, 3.98], [2.52, 2.44, 10.56], [1.6, 5.61, 1.3], [6.65, 3.52, 10.0], [8.2, 9.37, 6.74], [9.58, 1.0, 5.39], [10.0, 8.92, 10.53], [11.16, 0.5, 1.08], [5.98, 10.42, 11.36], [7.97, 2.45, 1.79], [6.58, 4.07, 5.28], [3.88, 5.92, 8.11], [9.19, 6.12, 1.93], [4.8, 4.02, 2.15], [5.53, 7.76, 2.63]], "N": [[10.77, 8.0, 6.24], [6.28, 7.68, 6.91], [8.82, 7.77, 8.67], [2.04, 1.7, 6.84], [3.38, 8.19, 7.71], [9.17, 10.31, 4.66], [3.53, 9.01, 10.83], [10.65, 5.01, 6.27], [1.68, 6.47, 5.69], [0.38, 7.26, 8.71], [1.97, 4.19, 8.1], [8.98, 2.58, 9.31], [4.21, 4.64, 6.1], [0.77, 2.84, 4.4], [5.66, 6.03, 9.77], [0.07, 2.89, 1.61], [4.04, 8.16, 4.54]], "O": [[4.59, 2.72, 8.85], [2.89, 0.03, 10.25], [5.43, 5.67, 3.76], [1.57, 9.35, 5.41], [5.99, 8.17, 0.36], [10.69, 7.97, 3.54], [8.11, 10.26, 10.78], [3.08, 11.25, 4.41], [7.75, 4.98, 7.74], [3.83, 2.09, 3.12], [0.74, 9.89, 0.31], [7.84, 7.99, 2.81], [0.48, 4.52, 11.1], [10.49, 4.84, 9.04], [0.61, 10.23, 3.16], [3.81, 10.04, 2.0], [10.86, 2.33, 7.08], [10.87, 7.27, 0.65], [5.41, 10.17, 9.03], [11.25, 5.45, 3.05], [2.69, 6.06, 10.37], [8.42, 11.47, 7.88], [0.3, 1.91, 10.36], [10.47, 11.06, 9.99], [1.82, 7.91, 2.36], [6.9, 11.01, 2.32], [6.43, 2.59, 3.54], [9.88, 9.91, 1.49], [2.68, 4.78, 3.29], [11.51, 11.3, 6.01], [6.11, 3.14, 0.5], [1.51, 10.19, 7.97], [8.92, 4.33, 0.29], [5.2, 1.93, 6.09], [8.19, 2.65, 6.28], [9.74, 1.52, 3.16], [6.22, 10.41, 5.84], [8.75, 4.26, 3.2], [6.68, 0.97, 10.08], [4.14, 6.29, 1.26], [2.8, 3.49, 0.97], [1.99, 0.78, 1.26], [9.35, 1.51, 0.07], [3.89, 10.85, 7.05]]}}, "density": {"method": "The volume that VASP's r²SCAN+rVV10 gave after the learned potential's quench.", "known_error": "It was 4% from the measured density (root mean square) in 45 oxide glasses and dense films.", "g_per_cm3": 7.74}, "thermal_conductivity": {"method": "Calculated by the harmonic theory of Allen and Feldman, in r²SCAN+rVV10 without spin, by our plane-wave PAW DFT code. That relaxed the cell's atoms again at its volume, to 0.003 eV/Å, and found its force constants by perturbation theory, at 500 eV and Γ. They were interpolated to 4×4×4 wavevectors, with the long-ranged forces of the Born charges. A mode's diffusivity sums its couplings to the others by the heat flux, and we gave that sum's delta function a Gaussian's standard deviation of 0.93 meV, which is four spacings of the lower half of the modes. The modes have Bose–Einstein statistics, and the structure is frozen at every temperature. Anharmonicity, the long free paths of sound waves, any electrons' heat and a film's interfaces are left out.", "known_error": "It usually reads low, and it failed its check on films. For about 55 bulk oxide glasses at room temperature, it gave a median 0.8 of the measured value, and 0.65 to 1.1 for eight in ten. About a quarter of those were measured as diffusivities, which we multiplied by our own heat capacities. For 19 oxide and nitride films the median was 0.8 too, but that range was 0.5 to 1.6, and it predicted the changes between one laboratory's films no better than assuming none. In–Zn and In–Ga–Zn oxides read 0.45 to 0.75, and no oxide of Hf or Zr could be checked. Other temperatures are nearly unchecked, and the cold values can be much lower still, as Si₃N₄'s was at 100 K.", "at_300_k_w_per_m_k": 0.671, "along_x_y_and_z_at_300_k_w_per_m_k": [0.702, 0.673, 0.638], "by_temperature_w_per_m_k": {"100 K": 0.366, "150 K": 0.482, "200 K": 0.567, "250 K": 0.628, "300 K": 0.671, "400 K": 0.724, "500 K": 0.753, "600 K": 0.77}}, "dielectric_response": {"method": "Perturbation theory in r²SCAN+rVV10 by our DFT code, on a shifted 2×2×2 mesh, with the ions' part from the harmonic modes at Γ. One soft mode can dominate that part in a cell.", "known_error": "These weren't themselves checked against measurements. In 356 oxide cells both constants were a median 2% above those of a method in VASP, whose static constant erred by about 25% against measured oxides. That one was 1.6 to 1.8 times too high for five of nine films with much La or Zr, and only 0.4 to 0.6 of the four highest measured constants, those of Nb₂O₅, SrTa₂O₆, LaLuO₃ and a bismuth borate.", "electronic_dielectric_constant": 4.81, "static_dielectric_constant": 20.8, "mean_born_charges_e": {"Hf": 4.42, "La": 4.19, "N": -3.09, "O": -2.63}}, "run_times": ["r²SCAN+rVV10 relaxation, perturbation theory with a field and Allen–Feldman sums in our DFT code (100 atoms): 855 s on 16 vCPUs (AMD EPYC)."]}